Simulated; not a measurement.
{"material": "amorphous SiO₂/largely crystalline HfO₂ with an oxide layer of 50% Rb and 50% Ta", "family": "dipole layers between amorphous silica and largely crystalline hafnia", "design": {"dopant": "Rb", "codopant": "Ta", "share": 50}, "added_cations_1e14_per_cm2": {"Rb": 3.63, "Ta": 3.63}, "method": "Learned potentials made this structure. NEP89 quenched the two films, and PET-MAD relaxed them, and then, with every mass set to 25 u, melted the middle of the stack at 5000 K, held it at 3200 K for 4.5 ps, cooled it to 1400 K in 9 ps and then to 100 K, and relaxed it. r²SCAN at 500 eV (PAW, Γ point, dipole correction) then relaxed it for up to 12 steps, towards 0.12 eV/Å. Atoms tagged 0 stayed where the potentials put them, and those tagged 2 moved as one body. The undoped stacks' and crystalline oxides' values were calculated beforehand in the DFT code, with the same PAW files. A threshold shift is the vacuum step of a blank, which is the same stack with a layer of HfO₂, less this stack's.", "check_against_measurements": "This method missed its check: for six elements, differences between mean shifts were 0.32 V off, where 0.25 was allowed and predicting no change gives 0.44. That supports a large change's direction, and not its size. The other quantities are unchecked. No measured shift was compared for Rb.", "limits": "There is no silicon channel, gate metal or fixed charge, and the layer was put at the interface by hand. The potentials have no explicit long-range electrostatics. PET-MAD's energies favour large dipoles more than r²SCAN's do, so it probably exaggerates differences between layers. The slab's free faces can set its gap. The melt's height is fixed by an assumed volume for each oxide, which the added thickness mostly repeats.", "note": "This is one small glass. Its step scatters from glass to glass by 0.6 to 1.2 V, depending on the layer, so only the mean of many is a prediction. A state's shares are as the DFT code divides it among the atoms, and another division would give other shares.", "zero_of_the_shifts": "The blank only adds HfO₂ to HfO₂, which should shift nothing, yet its vacuum step lies 0.26 ± 0.05 V from that of the stack with no layer, for an unknown cause. So the zero of these shifts is unsure by about that much, and those from the blank were mostly more negative than the measured ones.", "threshold_shift_of_all_cells_V": {"mean": -1.18, "standard_error": 0.084, "cells": 128, "mean_from_the_stack_with_no_layer": -0.916}, "r2SCAN": {"vacuum_step_hafnia_less_silica_eV": -0.973, "slab_gap_eV": 4.175, "highest_filled_state_shares": {"Si": 0.0, "O": 0.96, "Hf": 0.03, "Ta": 0.01, "Rb": 0.0}, "lowest_empty_state_shares": {"Si": 0.0, "O": 0.39, "Hf": 0.61, "Ta": 0.0, "Rb": 0.0}, "threshold_shift_V": -0.944, "largest_force_left_eV_per_angstrom": 0.078, "dopants": {"Rb": {"effective_coordination_number": 4.62, "oxygen_bond_angstrom": 2.909, "share_of_its_oxygens_on_Si": 0.33, "share_of_its_oxygens_on_Hf": 0.33}, "Ta": {"effective_coordination_number": 4.57, "oxygen_bond_angstrom": 1.916, "share_of_its_oxygens_on_Si": 0.06, "share_of_its_oxygens_on_Hf": 0.61}}, "Si_O_Si_bridges": 48, "oxygens_on_one_Si": 1, "O_O_bonds": 0}, "structure_from_the_learned_potentials": {"cell_angstrom": [10.5, 10.5, 30.0], "elements": "Si Si O O Si O Si O O O O O Si O O O Si O O O O Si O O Si O O O O O Si O O O O O O Si O O Si O O O Si O O O O O O Si O Si O O O Si O Si Si O Si Si Si Si Si O Si O Si O O O O Hf O Hf O O Hf O O Hf Hf Hf O Hf Hf O Hf O O O O O O O O Hf Hf O O O Hf Hf O Hf O O O O O Hf O O Hf Hf O O O Hf O O O O O Hf O O O Hf Hf O O O O Hf Hf Hf O O O O Ta Rb O Rb O O Ta O O Ta Rb O O Ta O Rb O O O O", "tags": "11101100101010010100111100111001100011101110011100100000011110100000011022212222111112112111122221212221221222112112221111211121112221221121212111111111111111111111", "positions_angstrom": [[9.758, 7.38, 11.867], [9.888, 4.442, 11.572], [9.554, 7.508, 10.262], [8.092, 8.083, 7.962], [0.198, 2.798, 9.269], [8.359, 7.736, 12.629], [3.524, 4.917, 7.988], [3.116, 3.634, 7.043], [1.785, 9.639, 10.432], [4.098, 6.416, 5.496], [4.205, 3.316, 11.639], [0.769, 2.7, 6.067], [1.49, 9.509, 12.027], [2.774, 8.664, 6.466], [2.64, 6.227, 7.629], [7.692, 1.474, 9.889], [5.498, 5.743, 6.128], [0.174, 4.171, 10.171], [1.29, 6.825, 5.54], [4.812, 10.078, 6.06], [4.151, 8.481, 10.653], [4.347, 4.78, 10.836], [10.338, 5.872, 12.239], [3.759, 0.641, 10.986], [6.309, 0.128, 6.254], [5.06, 5.32, 7.635], [5.675, 8.293, 12.653], [4.034, 6.119, 11.667], [3.372, 4.629, 9.558], [6.863, 2.955, 7.697], [2.055, 2.389, 7.023], [5.209, 2.089, 9.486], [2.786, 8.798, 12.695], [10.346, 6.828, 7.881], [1.585, 2.335, 8.581], [8.13, 5.674, 8.975], [0.858, 0.494, 12.524], [7.446, 0.75, 11.33], [6.098, 1.458, 11.924], [6.619, 6.899, 6.072], [10.239, 1.525, 11.924], [10.365, 1.613, 10.32], [6.869, 7.008, 10.726], [3.594, 10.123, 8.495], [2.75, 7.057, 6.235], [8.274, 4.654, 11.365], [5.901, 4.689, 10.336], [7.306, 9.657, 11.122], [6.418, 1.572, 5.495], [9.166, 7.465, 5.64], [8.735, 1.0, 12.3], [3.431, 10.082, 6.889], [10.021, 4.987, 6.13], [7.791, 7.989, 6.355], [2.642, 0.963, 6.525], [6.151, 4.342, 5.521], [6.517, 0.387, 7.839], [4.1, 7.749, 12.279], [0.297, 8.468, 12.389], [3.39, 9.791, 10.085], [4.775, 1.886, 11.038], [9.66, 3.036, 8.05], [7.28, 5.49, 10.344], [9.029, 7.041, 8.801], [10.364, 6.546, 6.27], [6.956, 3.012, 6.064], [6.589, 1.735, 8.725], [8.534, 3.008, 5.668], [9.867, 3.431, 6.475], [10.242, 3.101, 12.488], [7.017, 8.21, 11.796], [7.341, 9.453, 5.802], [5.913, 7.393, 24.499], [8.305, 9.142, 22.492], [3.105, 0.392, 24.446], [5.266, 3.679, 18.91], [5.584, 2.143, 22.688], [9.722, 0.389, 22.977], [5.912, 0.393, 24.499], [3.056, 9.144, 22.49], [0.039, 7.471, 18.602], [9.406, 0.372, 20.841], [1.601, 7.912, 17.382], [2.744, 2.293, 20.388], [0.284, 4.0, 19.342], [7.056, 9.142, 24.076], [1.243, 5.993, 19.456], [8.022, 2.197, 20.319], [4.471, 7.393, 22.972], [4.262, 3.749, 20.877], [2.768, 9.341, 20.47], [3.716, 9.591, 18.634], [6.921, 0.417, 20.676], [5.584, 5.642, 22.687], [3.055, 2.144, 22.49], [0.663, 0.389, 24.502], [3.055, 5.646, 22.49], [4.732, 7.569, 17.112], [8.353, 3.894, 24.451], [8.066, 5.744, 20.282], [1.808, 5.64, 24.077], [5.912, 3.894, 24.501], [0.333, 9.141, 22.689], [3.838, 7.514, 20.603], [7.058, 5.642, 24.078], [1.808, 2.14, 24.077], [6.485, 9.222, 18.794], [7.057, 2.142, 24.078], [0.663, 3.891, 24.505], [3.103, 3.892, 24.445], [6.817, 7.385, 20.573], [4.689, 5.614, 19.221], [8.305, 2.144, 22.493], [5.374, 7.465, 18.981], [1.651, 0.601, 20.578], [3.105, 7.393, 24.448], [9.72, 7.39, 22.978], [4.472, 3.894, 22.973], [4.226, 0.348, 20.881], [1.368, 2.223, 18.652], [6.619, 2.011, 18.736], [2.976, 5.463, 20.324], [0.333, 5.64, 22.69], [3.211, 9.035, 15.482], [1.549, 3.857, 20.91], [9.402, 7.38, 20.686], [0.332, 2.141, 22.692], [5.489, 0.412, 19.258], [1.795, 3.722, 16.076], [2.998, 1.018, 16.632], [0.664, 7.39, 24.502], [1.809, 9.139, 24.076], [9.72, 3.89, 22.978], [6.98, 6.191, 18.348], [8.354, 7.393, 24.452], [8.354, 0.391, 24.45], [9.523, 7.221, 16.738], [8.027, 9.127, 20.352], [4.472, 0.394, 22.974], [0.147, 0.414, 19.16], [5.583, 9.143, 22.686], [9.243, 9.258, 18.753], [8.305, 5.645, 22.492], [4.671, 3.567, 16.942], [2.469, 9.609, 17.044], [5.65, 4.4, 14.363], [0.728, 10.423, 17.246], [9.972, 2.468, 15.619], [1.055, 8.91, 19.687], [2.867, 4.043, 18.793], [5.047, 8.095, 15.314], [6.768, 6.948, 15.521], [4.115, 1.927, 18.903], [2.895, 2.825, 17.184], [8.426, 9.688, 16.053], [9.402, 5.466, 18.676], [9.46, 2.204, 18.922], [7.988, 6.134, 16.706], [4.109, 7.1, 13.906], [1.533, 6.463, 14.983], [9.41, 3.959, 20.843], [5.902, 9.646, 15.225], [6.94, 4.018, 20.177], [8.22, 4.515, 15.975]]}, "structure_after_r2SCAN": {"cell_angstrom": [10.5, 10.5, 30.0], "elements": "Si Si O O Si O Si O O O O O Si O O O Si O O O O Si O O Si O O O O O Si O O O O O O Si O O Si O O O Si O O O O O O Si O Si O O O Si O Si Si O Si Si Si Si Si O Si O Si O O O O Hf O Hf O O Hf O O Hf Hf Hf O Hf Hf O Hf O O O O O O O O Hf Hf O O O Hf Hf O Hf O O O O O Hf O O Hf Hf O O O Hf O O O O O Hf O O O Hf Hf O O O O Hf Hf Hf O O O O Ta Rb O Rb O O Ta O O Ta Rb O O Ta O Rb O O O O", "tags": "11101100101010010100111100111001100011101110011100100000011110100000011022212222111112112111122221212221221222112112221111211121112221221121212111111111111111111111", "positions_angstrom": [[9.717, 7.415, 11.859], [9.853, 4.454, 11.551], [9.521, 7.544, 10.256], [8.092, 8.083, 7.962], [0.197, 2.805, 9.271], [8.306, 7.769, 12.622], [3.524, 4.917, 7.988], [3.116, 3.634, 7.043], [1.709, 9.663, 10.396], [4.098, 6.416, 5.496], [4.165, 3.304, 11.612], [0.769, 2.7, 6.067], [1.438, 9.572, 12.009], [2.774, 8.664, 6.466], [2.64, 6.227, 7.629], [7.679, 1.448, 9.888], [5.498, 5.743, 6.128], [0.172, 4.186, 10.166], [1.29, 6.825, 5.54], [4.812, 10.078, 6.06], [4.067, 8.453, 10.61], [4.332, 4.772, 10.822], [10.268, 5.894, 12.223], [3.714, 0.646, 10.95], [6.309, 0.128, 6.254], [5.06, 5.32, 7.635], [5.581, 8.19, 12.658], [4.023, 6.102, 11.656], [3.352, 4.622, 9.547], [6.863, 2.955, 7.697], [2.055, 2.389, 7.023], [5.203, 2.084, 9.474], [2.81, 9.012, 12.629], [10.346, 6.828, 7.881], [1.585, 2.335, 8.581], [8.13, 5.674, 8.975], [0.806, 0.534, 12.51], [7.396, 0.732, 11.32], [6.052, 1.443, 11.916], [6.619, 6.899, 6.072], [10.184, 1.553, 11.922], [10.33, 1.632, 10.318], [6.841, 6.984, 10.712], [3.594, 10.123, 8.495], [2.75, 7.057, 6.235], [8.243, 4.627, 11.33], [5.876, 4.668, 10.303], [7.191, 9.641, 11.148], [6.418, 1.572, 5.495], [9.166, 7.465, 5.64], [8.685, 0.989, 12.29], [3.431, 10.082, 6.889], [10.021, 4.987, 6.13], [7.791, 7.989, 6.355], [2.642, 0.963, 6.525], [6.151, 4.342, 5.521], [6.517, 0.387, 7.839], [3.988, 7.767, 12.239], [0.283, 8.481, 12.374], [3.321, 9.793, 10.074], [4.74, 1.877, 11.016], [9.66, 3.036, 8.05], [7.252, 5.469, 10.323], [9.029, 7.041, 8.801], [10.364, 6.546, 6.27], [6.956, 3.012, 6.064], [6.589, 1.735, 8.725], [8.534, 3.008, 5.668], [9.867, 3.431, 6.475], [10.176, 3.122, 12.476], [6.924, 8.172, 11.794], [7.341, 9.453, 5.802], [4.604, 7.395, 24.456], [6.996, 9.144, 22.449], [1.796, 0.394, 24.403], [4.008, 3.696, 18.894], [4.275, 2.145, 22.645], [8.413, 0.391, 22.934], [4.603, 0.395, 24.456], [1.746, 9.146, 22.446], [-1.169, 7.477, 18.579], [8.133, 0.356, 20.775], [0.469, 7.879, 17.4], [1.471, 2.274, 20.352], [-0.965, 3.965, 19.289], [5.747, 9.144, 24.033], [-0.051, 5.975, 19.441], [6.76, 2.203, 20.269], [3.162, 7.395, 22.929], [2.96, 3.752, 20.827], [1.52, 9.35, 20.426], [2.477, 9.592, 18.596], [5.649, 0.439, 20.637], [4.275, 5.644, 22.644], [1.746, 2.146, 22.447], [-0.646, 0.391, 24.459], [1.746, 5.648, 22.447], [3.538, 7.501, 17.13], [7.044, 3.896, 24.408], [6.799, 5.73, 20.269], [0.499, 5.642, 24.034], [4.603, 3.896, 24.458], [-0.976, 9.143, 22.646], [2.565, 7.511, 20.587], [5.748, 5.644, 24.034], [0.499, 2.142, 24.034], [5.21, 9.207, 18.826], [5.748, 2.144, 24.034], [-0.646, 3.893, 24.462], [1.794, 3.894, 24.402], [5.557, 7.372, 20.589], [3.384, 5.604, 19.192], [6.996, 2.146, 22.45], [4.151, 7.427, 19.012], [0.375, 0.587, 20.529], [1.796, 7.395, 24.405], [8.411, 7.392, 22.934], [3.162, 3.896, 22.93], [2.952, 0.359, 20.83], [0.121, 2.181, 18.586], [5.366, 2.036, 18.694], [1.685, 5.458, 20.289], [-0.976, 5.642, 22.647], [2.103, 8.928, 15.436], [0.263, 3.827, 20.863], [8.137, 7.378, 20.626], [-0.977, 2.143, 22.649], [4.248, 0.427, 19.21], [0.54, 3.606, 15.991], [1.83, 0.969, 16.595], [-0.645, 7.392, 24.459], [0.5, 9.141, 24.033], [8.411, 3.892, 22.935], [5.735, 6.141, 18.379], [7.045, 7.395, 24.409], [7.045, 0.393, 24.407], [8.456, 7.124, 16.706], [6.768, 9.132, 20.299], [3.163, 0.396, 22.931], [-1.107, 0.379, 19.097], [4.274, 9.145, 22.643], [7.986, 9.24, 18.683], [6.996, 5.647, 22.449], [3.398, 3.592, 16.924], [1.297, 9.562, 16.982], [4.6, 4.374, 14.472], [-0.46, 10.351, 17.185], [8.713, 2.37, 15.529], [-0.199, 8.913, 19.656], [1.529, 4.056, 18.725], [4.046, 8.152, 15.425], [5.744, 7.022, 15.722], [2.856, 1.95, 18.873], [1.649, 2.78, 17.15], [7.558, 9.402, 15.548], [8.12, 5.434, 18.611], [8.212, 2.189, 18.882], [6.918, 6.032, 16.823], [3.656, 7.139, 13.823], [0.808, 6.276, 15.173], [8.138, 3.96, 20.79], [4.889, 9.708, 15.436], [5.658, 4.015, 20.185], [7.042, 4.456, 15.973]]}, "run_times": ["melt and quench of 2 cells with the learned potential PET-MAD, 64 runs (164 atoms): 2,657 to 6,683 s each on 4 vCPUs (AMD EPYC, Intel Xeon).", "r²SCAN relaxation, 128 runs (164 atoms): 102 to 1,099 s each on 16 vCPUs (AMD EPYC, Intel Xeon).", "HSE06 single point, 4 runs (164 atoms): 450 to 1,037 s each on 16 vCPUs (AMD EPYC, Intel Xeon)."]}